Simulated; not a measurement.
{"material": "amorphous Ge₂₅Sb₂₅Se₅₀", "nominal_atomic_percent": {"Ge": 25.0, "Sb": 25.0, "Se": 50.0}, "how_its_cells_were_made": "A learned potential (a NEP) cooled 6 melts of about 96 atoms (starting temperature 1200 K) at 0.7 K/ps, under 0.3 GPa, and another, PET-MAD, annealed them. VASP, in r²SCAN+rVV10 without spin, then relaxed each glass's atoms and volume at 0 K. The melts were cooled under a load, which was chosen to bring six trial glasses near their measured densities. So fast a quench leaves more disorder than a real glass has, and the composition may really crystallise or unmix.", "cell": "Number 6 of 6. One cell's values scatter about the glass's.", "atoms_in_the_cell": {"Ge": 24, "Sb": 24, "Se": 48}, "structure": {"method": "A learned potential's quench, last relaxed in r²SCAN+rVV10 by our DFT code.", "cubic_cell_side_angstrom": 14.029, "positions_angstrom": {"Ge": [[2.29, 12.4, 6.55], [4.34, 13.71, 6.97], [0.07, 6.61, 2.42], [12.52, 3.42, 2.84], [8.16, 1.51, 4.74], [2.62, 12.62, 2.14], [13.04, 8.89, 12.09], [5.83, 13.33, 2.25], [8.16, 3.76, 0.23], [6.21, 4.97, 13.31], [3.33, 6.23, 9.13], [7.88, 13.32, 3.54], [7.69, 8.83, 13.89], [11.21, 3.39, 6.57], [6.72, 1.66, 11.61], [4.01, 7.09, 11.5], [5.73, 11.54, 0.57], [9.07, 10.52, 1.9], [5.1, 4.82, 6.53], [13.04, 3.39, 10.33], [1.37, 2.32, 12.64], [8.92, 9.31, 7.35], [1.7, 6.52, 5.82], [9.61, 0.53, 9.29]], "Sb": [[5.35, 13.38, 11.17], [13.0, 12.05, 7.96], [1.78, 10.07, 5.24], [0.57, 0.24, 5.84], [12.5, 7.77, 7.78], [12.4, 12.25, 0.03], [6.66, 2.64, 6.77], [4.71, 5.91, 1.25], [6.29, 9.72, 9.36], [2.13, 2.21, 4.6], [13.22, 13.85, 2.39], [10.73, 6.45, 0.95], [2.69, 5.45, 13.28], [7.82, 3.59, 2.91], [4.73, 1.32, 0.8], [12.92, 13.64, 11.53], [12.4, 5.92, 10.97], [11.28, 12.21, 3.82], [8.1, 6.01, 4.69], [4.95, 3.45, 2.72], [7.37, 12.51, 9.3], [2.44, 9.47, 0.28], [9.95, 10.82, 10.68], [1.46, 0.76, 9.26]], "Se": [[5.64, 5.74, 8.66], [10.19, 8.01, 5.93], [10.23, 4.48, 13.35], [3.45, 12.09, 13.95], [1.46, 3.41, 10.26], [13.38, 6.3, 5.79], [7.82, 1.44, 13.75], [8.56, 8.41, 9.59], [4.57, 1.22, 5.15], [6.59, 9.4, 6.83], [11.45, 10.03, 2.44], [10.25, 1.16, 5.76], [9.91, 11.46, 7.69], [4.32, 12.09, 3.66], [2.33, 6.86, 3.56], [13.34, 2.98, 5.0], [9.57, 13.08, 1.83], [0.25, 4.26, 1.55], [1.52, 11.87, 8.82], [4.06, 1.12, 8.89], [2.22, 0.92, 1.78], [3.22, 9.32, 11.82], [5.52, 6.42, 4.8], [8.28, 7.07, 1.55], [2.55, 8.21, 7.27], [5.05, 3.4, 11.89], [0.38, 10.84, 13.1], [10.72, 9.32, 12.81], [6.62, 13.1, 6.92], [6.49, 6.99, 12.03], [10.84, 5.1, 3.22], [12.77, 2.1, 12.4], [0.33, 6.83, 9.62], [7.06, 11.88, 12.66], [13.29, 10.38, 5.93], [8.11, 11.04, 4.2], [0.88, 7.19, 0.01], [10.81, 6.1, 8.95], [12.43, 10.32, 9.97], [12.07, 2.0, 8.64], [10.22, 13.56, 11.54], [5.64, 9.27, 1.27], [2.65, 4.43, 6.67], [1.85, 0.04, 11.8], [8.26, 2.49, 10.03], [8.49, 4.57, 6.83], [0.84, 11.27, 2.76], [11.37, 1.67, 1.82]]}}, "density": {"method": "The volume that VASP's r²SCAN+rVV10 gave after the learned potential's quench.", "known_error": "It was about 4% under the measured density in 32 chalcogenide glasses and films.", "g_per_cm3": 5.09}, "thermal_conductivity": {"method": "Calculated by the harmonic theory of Allen and Feldman, in r²SCAN+rVV10 without spin, by our plane-wave PAW DFT code. That relaxed the cell's atoms again at its volume, to 0.003 eV/Å, and found its force constants by perturbation theory, at 300 eV and Γ. They were interpolated to 4×4×4 wavevectors, with the long-ranged forces of the Born charges. A mode's diffusivity sums its couplings to the others by the heat flux, and we gave that sum's delta function a Gaussian's standard deviation of 0.39 meV, which is four spacings of the lower half of the modes. The modes have Bose–Einstein statistics, and the structure is frozen at every temperature. Anharmonicity, the long free paths of sound waves, any electrons' heat and a film's interfaces are left out.", "known_error": "It usually reads low, and it failed its check on changes. For about 35 chalcogenide glasses and films at room temperature, it gave a median of about 0.75 of the measured value, and 0.6 to 1.15 for eight in ten. Most bulk selenides read about 0.7, as did Ge₂Sb₂Te₅, the best-measured film, while one laboratory's films and two Te-rich glasses mostly read high. It followed the changes among bulk Ge–Ga–Se glasses, but among like tellurides it did worse than assuming none. Other temperatures are unchecked, and many such glasses soften or crystallise below 600 K.", "at_300_k_w_per_m_k": 0.178, "along_x_y_and_z_at_300_k_w_per_m_k": [0.188, 0.186, 0.161], "by_temperature_w_per_m_k": {"100 K": 0.161, "150 K": 0.171, "200 K": 0.175, "250 K": 0.177, "300 K": 0.178, "400 K": 0.18, "500 K": 0.18, "600 K": 0.18}}, "dielectric_response": {"method": "Perturbation theory in r²SCAN+rVV10 by our DFT code, on one shifted k-point, with the ions' part from the harmonic modes at Γ. One soft mode can dominate that part in a cell.", "known_error": "These weren't checked against measurements, and defect levels in a quenched cell's gap can inflate them. In 99 chalcogenide cells the electronic constant was a median 6% above that of a method in VASP, and the static one 9%. In this cell, the program warned that the k-points may be too few for this response.", "electronic_dielectric_constant": 13.0, "static_dielectric_constant": 29.4, "mean_born_charges_e": {"Ge": 2.27, "Sb": 2.13, "Se": -2.2}}, "run_times": ["r²SCAN+rVV10 relaxation, perturbation theory with a field and Allen–Feldman sums in our DFT code (96 atoms): 886 s on 16 vCPUs (AMD EPYC)."]}